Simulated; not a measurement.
{"material": "amorphous Hf₀.₇Sm₀.₃O₁.₈₅ on GaN", "family": "amorphous insulators on GaN and silicon carbide", "design": {"channel": "GaN", "host": "Hf", "guest": "Sm", "share": 0.3, "nitrogen": 0}, "what": "one cell of amorphous Hf₀.₇Sm₀.₃O₁.₈₅", "formula": "Hf24Sm10O63", "method": "Quenched from the melt with the learned potential PET-MAD, which also gave the vibrations, and relaxed with its cell in r²SCAN (our DFT code). The gap with vibrations is from one snapshot, so its difference from the gap at rest is noisy. A gap is at Γ. It passes over one filled level for every 20 anions, and up to as many empty ones that are spread over fewer than ten atoms. The optical permittivity is from r²SCAN in VASP.", "check_against_measurements": {"summary": "Barriers for holes were compared with 18 photoemission values from three groups, mostly of simple oxides on GaN. A change of insulator within one group's values was 0.63 eV off, against 1.03 eV for predicting no change, but among the metal oxides alone it was hardly better than predicting no change. Barriers for electrons failed the same check (1.6 eV off, no better than no change), and oxynitrides, the interface's own dipole and the other properties are unchecked.", "properties": {"barrier for holes": {"bar": "missed, with an error in a change of 0.63 eV, where 0.5 was allowed and predicting no change gives 1.03", "least_change_taken_as_resolved": "0.65 eV"}}, "failed": {"barrier for electrons": "an error in a change of 1.63 eV, against a bar of 0.50 and 1.60 for predicting no change"}}, "known_limit": "Against 12 measured cases on GaN and SiC, ten of this method's conduction edges were within about 0.8 eV, as often high as low. MgO's was about 3 eV too low, and that of an oxide of Al and Ti 1.5 eV too high. So a change in the barrier for electrons between insulators was no better than predicting none. Where our DFT code holds a lanthanide's 4f shell in the core, it uses pslibrary's PAW files with an added f projector. That projector was set by agreement with VASP, so a repeat in VASP isn't wholly independent.", "caveats": ["The learned potential treated Sm as Y. DFT has Sm with its 4f shell in the core, so the edges leave out any 4f levels.", "By our own rule, a cell is partly crystallised if its cations' strongest Bragg peak is over half a perfect crystal's. Glassy ones have 0.15 to 0.4 of it, and some lie between.", "The hybrid's gaps of these glasses can miss those of real films by about 2 eV either way. Silica's is 9.9 eV against a measured 8.9 (Afanas'ev and Stesmans, 2000), and MgO's barriers on GaN are 2.3 eV for holes and 0.1 for electrons, against a measured 1.2 and 2.8 (Supardan and colleagues, 2019)."], "quench_ps": 13.8, "partly_crystallised": false, "density_g_cm3": 8.04, "optical_permittivity_zz": 3.904, "gap_ev": {"r2scan": 4.358, "hse06": 5.399, "dielectric_dependent_pbe0": 6.2, "dielectric_dependent_pbe0_with_vibrations": 5.939}, "cations": {"Hf": {"anions_around": 5.958, "median_bond_angstrom": 2.088}, "Sm": {"anions_around": 6.3, "median_bond_angstrom": 2.35}}, "largest_force_left_ev_angstrom": 0.022, "structure_from_learned_potential": {"lattice_angstrom": [[11.106, 0.0, 0.0], [0.0, 11.106, 0.0], [0.0, 0.0, 11.106]], "sites_fractional": [["O", 0.3563, 0.3599, 0.8247], ["Sm", 0.0216, 0.9705, 0.5422], ["O", 0.4537, 0.7257, 0.8792], ["O", 0.5308, 0.7064, 0.2388], ["Hf", 0.9436, 0.4723, 0.5164], ["Sm", 0.5077, 0.9965, 0.5524], ["O", 0.702, 0.527, 0.2597], ["Hf", 0.2694, 0.7036, 0.8785], ["O", 0.7008, 0.1328, 0.0157], ["O", 0.2836, 0.3577, 0.5526], ["Hf", 0.6386, 0.9006, 0.2595], ["O", 0.9187, 0.6097, 0.3907], ["O", 0.8466, 0.4258, 0.9398], ["O", 0.9197, 0.0578, 0.6803], ["O", 0.5827, 0.8674, 0.0807], ["Hf", 0.3273, 0.3931, 0.0015], ["Hf", 0.671, 0.2857, 0.4768], ["Hf", 0.2529, 0.0504, 0.7716], ["O", 0.0628, 0.358, 0.8534], ["Hf", 0.5769, 0.7798, 0.7375], ["O", 0.2809, 0.738, 0.4537], ["O", 0.9207, 0.2696, 0.1495], ["O", 0.5517, 0.3825, 0.5828], ["Hf", 0.8425, 0.6215, 0.2036], ["O", 0.4192, 0.8504, 0.6597], ["O", 0.3413, 0.0794, 0.9187], ["O", 0.2616, 0.2675, 0.3392], ["O", 0.0474, 0.0815, 0.2177], ["O", 0.1802, 0.5927, 0.2918], ["Sm", 0.1845, 0.4318, 0.7045], ["O", 0.9967, 0.7378, 0.2184], ["O", 0.5768, 0.2869, 0.3229], ["Hf", 0.489, 0.2829, 0.7225], ["O", 0.4118, 0.4954, 0.3437], ["O", 0.2043, 0.8668, 0.8076], ["O", 0.7838, 0.6617, 0.0254], ["O", 0.3927, 0.0992, 0.4286], ["O", 0.6923, 0.6505, 0.7931], ["O", 0.105, 0.898, 0.0736], ["Sm", 0.1371, 0.6645, 0.1143], ["Hf", 0.9953, 0.2135, 0.7527], ["Hf", 0.7079, 0.3035, 0.9288], ["Hf", 0.0758, 0.7033, 0.4018], ["O", 0.5755, 0.1788, 0.8383], ["O", 0.0688, 0.7789, 0.5776], ["O", 0.6356, 0.9132, 0.8705], ["Sm", 0.5202, 0.0496, 0.003], ["O", 0.8322, 0.2163, 0.8269], ["Hf", 0.9519, 0.9226, 0.2109], ["Sm", 0.7334, 0.0523, 0.7539], ["O", 0.1778, 0.3039, 0.0585], ["O", 0.001, 0.338, 0.6227], ["O", 0.1212, 0.5405, 0.5229], ["O", 0.2334, 0.5415, 0.9659], ["O", 0.349, 0.0634, 0.1536], ["O", 0.6379, 0.154, 0.5939], ["O", 0.4621, 0.5265, 0.0651], ["Hf", 0.4766, 0.7082, 0.0693], ["Hf", 0.2453, 0.7928, 0.6165], ["O", 0.216, 0.9812, 0.5925], ["O", 0.0741, 0.707, 0.9176], ["O", 0.7808, 0.7979, 0.2015], ["Hf", 0.6776, 0.5184, 0.661], ["O", 0.8693, 0.5503, 0.6697], ["O", 0.3902, 0.1355, 0.6644], ["O", 0.0488, 0.3856, 0.3676], ["O", 0.5687, 0.6468, 0.5945], ["Hf", 0.9986, 0.375, 0.0286], ["Sm", 0.1826, 0.091, 0.0686], ["O", 0.0895, 0.068, 0.8747], ["O", 0.0262, 0.8824, 0.374], ["O", 0.6245, 0.4045, 0.7975], ["O", 0.4204, 0.3114, 0.1371], ["O", 0.5687, 0.0676, 0.2197], ["Sm", 0.4681, 0.6806, 0.4202], ["O", 0.796, 0.0068, 0.2743], ["Hf", 0.0288, 0.8886, 0.9115], ["O", 0.9841, 0.5303, 0.1117], ["Sm", 0.7314, 0.1898, 0.1977], ["O", 0.1736, 0.1955, 0.6941], ["O", 0.2567, 0.632, 0.716], ["O", 0.66, 0.9062, 0.6413], ["O", 0.7614, 0.4347, 0.5122], ["Hf", 0.754, 0.8361, 0.9931], ["Hf", 0.2524, 0.178, 0.516], ["Sm", 0.8836, 0.6126, 0.8573], ["Hf", 0.2341, 0.4454, 0.3901], ["O", 0.888, 0.9462, 0.0319], ["Hf", 0.9948, 0.2239, 0.3221], ["O", 0.8716, 0.819, 0.8472], ["O", 0.6551, 0.352, 0.0956], ["O", 0.5535, 0.8692, 0.4098], ["O", 0.3095, 0.7519, 0.0635], ["Hf", 0.4153, 0.1776, 0.2664], ["O", 0.0827, 0.14, 0.4599], ["Hf", 0.5479, 0.448, 0.2117], ["O", 0.8261, 0.2323, 0.3852]]}, "structure_after_r2scan": {"lattice_angstrom": [[10.983, -0.075, 0.169], [-0.075, 11.158, 0.164], [0.169, 0.164, 11.457]], "sites_fractional": [["O", 0.3617, 0.361, 0.8268], ["Sm", 0.0092, 0.9639, 0.5451], ["O", 0.4609, 0.7143, 0.8778], ["O", 0.5163, 0.7236, 0.2332], ["Hf", 0.946, 0.4681, 0.5183], ["Sm", 0.5107, 0.9929, 0.5483], ["O", 0.6908, 0.5325, 0.263], ["Hf", 0.2749, 0.7063, 0.8733], ["O", 0.7008, 0.1381, 0.014], ["O", 0.281, 0.3561, 0.5427], ["Hf", 0.63, 0.8949, 0.2544], ["O", 0.9184, 0.6052, 0.3942], ["O", 0.8507, 0.4247, 0.9432], ["O", 0.9234, 0.0645, 0.6871], ["O", 0.5857, 0.8701, 0.0756], ["Hf", 0.3344, 0.3989, 0.9988], ["Hf", 0.6651, 0.2892, 0.4743], ["Hf", 0.2527, 0.0507, 0.77], ["O", 0.067, 0.3528, 0.8581], ["Hf", 0.582, 0.7756, 0.7365], ["O", 0.2879, 0.7426, 0.4587], ["O", 0.9334, 0.2706, 0.1525], ["O", 0.5495, 0.3836, 0.5841], ["Hf", 0.8402, 0.6222, 0.2029], ["O", 0.4205, 0.8469, 0.6664], ["O", 0.333, 0.0807, 0.9152], ["O", 0.2547, 0.2661, 0.3354], ["O", 0.0401, 0.0765, 0.2264], ["O", 0.1843, 0.5979, 0.2971], ["Sm", 0.1887, 0.4332, 0.702], ["O", 0.9927, 0.7354, 0.2224], ["O", 0.5743, 0.2837, 0.3212], ["Hf", 0.4908, 0.2808, 0.7245], ["O", 0.4108, 0.4881, 0.336], ["O", 0.2046, 0.8686, 0.8063], ["O", 0.7816, 0.6626, 0.0277], ["O", 0.3897, 0.1024, 0.4278], ["O", 0.6979, 0.6466, 0.7876], ["O", 0.1029, 0.8971, 0.0771], ["Sm", 0.1437, 0.6713, 0.117], ["Hf", 0.9974, 0.2144, 0.7582], ["Hf", 0.7077, 0.306, 0.9272], ["Hf", 0.0738, 0.7009, 0.4042], ["O", 0.5735, 0.1803, 0.8416], ["O", 0.0689, 0.7724, 0.5757], ["O", 0.6375, 0.9024, 0.867], ["Sm", 0.5111, 0.052, 0.0077], ["O", 0.8303, 0.2244, 0.8252], ["Hf", 0.947, 0.9175, 0.2143], ["Sm", 0.7309, 0.0548, 0.7556], ["O", 0.182, 0.3166, 0.06], ["O", 0.0054, 0.3398, 0.6292], ["O", 0.1234, 0.5408, 0.5188], ["O", 0.2408, 0.5464, 0.9641], ["O", 0.3399, 0.0681, 0.1547], ["O", 0.6391, 0.1589, 0.5934], ["O", 0.4597, 0.5304, 0.0723], ["Hf", 0.4793, 0.7116, 0.0645], ["Hf", 0.2448, 0.7941, 0.6145], ["O", 0.215, 0.9815, 0.5943], ["O", 0.0784, 0.71, 0.9222], ["O", 0.7757, 0.7925, 0.2019], ["Hf", 0.6819, 0.5176, 0.6596], ["O", 0.8722, 0.5478, 0.665], ["O", 0.3928, 0.1364, 0.6643], ["O", 0.0457, 0.384, 0.3733], ["O", 0.5744, 0.6466, 0.5983], ["Hf", 0.0023, 0.381, 0.0305], ["Sm", 0.1723, 0.1, 0.0666], ["O", 0.0864, 0.0678, 0.8733], ["O", 0.0137, 0.8753, 0.3755], ["O", 0.6271, 0.4027, 0.794], ["O", 0.4228, 0.3069, 0.131], ["O", 0.5596, 0.0629, 0.219], ["Sm", 0.4743, 0.6706, 0.42], ["O", 0.7884, 0.9996, 0.2709], ["Hf", 0.033, 0.8889, 0.9177], ["O", 0.9818, 0.532, 0.1134], ["Sm", 0.7327, 0.188, 0.1974], ["O", 0.1755, 0.195, 0.6911], ["O", 0.2557, 0.637, 0.7171], ["O", 0.6677, 0.904, 0.6398], ["O", 0.7643, 0.4287, 0.5148], ["Hf", 0.7555, 0.8364, 0.9917], ["Hf", 0.2489, 0.1769, 0.5162], ["Sm", 0.8885, 0.6127, 0.8528], ["Hf", 0.2311, 0.4426, 0.3881], ["O", 0.8877, 0.9444, 0.0361], ["Hf", 0.9968, 0.2222, 0.3255], ["O", 0.8771, 0.825, 0.8504], ["O", 0.6595, 0.3572, 0.0928], ["O", 0.561, 0.8627, 0.4104], ["O", 0.3166, 0.7659, 0.0489], ["Hf", 0.4084, 0.1762, 0.265], ["O", 0.0798, 0.1383, 0.4609], ["Hf", 0.5467, 0.4411, 0.2072], ["O", 0.8245, 0.2287, 0.3855]]}, "run_times": ["r²SCAN and HSE06 on the channel's crystal in our DFT code (4 atoms): 11 s on 16 vCPUs (Intel Xeon).", "melt, quench and vibrations of the glass with PET-MAD, 6 runs (97 atoms): 1,700 to 1,896 s each on 4 vCPUs (AMD EPYC).", "r²SCAN relaxation of the glass in our DFT code, 6 runs (97 atoms): 146 to 876 s each on 16 vCPUs (AMD EPYC, Intel Xeon).", "levels of the glass in our DFT code, once with HSE06 and twice with dielectric-dependent PBE0, 6 runs (97 atoms): 410 to 712 s each on 16 vCPUs (AMD EPYC, Intel Xeon).", "melt and quench of the insulator on the channel with PET-MAD, 10 runs (274 atoms): 777 to 2,277 s each on 16 vCPUs (AMD EPYC, Intel Xeon).", "r²SCAN relaxation of the stack in our DFT code, 10 runs (364 atoms): 471 to 850 s each on 16 vCPUs (AMD EPYC, Intel Xeon)."]}